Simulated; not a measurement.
{"formula": "C6H10O5", "space_group": "P2_1", "property": "band gap", "method": {"name": "HSE06, without phonons or spin–orbit coupling, but for the values that name the coupling", "program": "dft", "known_error": "In our tests on crystals of molecules or rare-gas atoms, HSE06's gap was 2 to 4.6 eV narrower than our G₀W₀'s and 3.8 narrower than one measured band gap, though 0.3 above one edge of absorption."}, "notes": ["HSE06's band edges were sought on its k-mesh, at points where the ground state's bands lie at or near their edges, and where its own levels pointed to a narrower gap. So a place that symmetry doesn't fix is usually taken from those bands, and is only rough.", "Coordinates of k are in the reciprocal axes of the conventional cell."], "structure": {"cell": {"a": 6.112, "b": 8.651, "c": 6.364, "beta": 92.49}, "sites": [["C", "2a", 0.01, 0, 0.4472], ["C", "2a", 0.0343, 0.6029, 0.7429], ["C", "2a", 0.1221, 0.0793, 0.6324], ["C", "2a", 0.2382, 0.5323, 0.8475], ["C", "2a", 0.3502, 0.4587, 0.6602], ["C", "2a", 0.3881, 0.6431, 0.9717], ["H", "2a", 0.0199, 0.1743, 0.6865], ["H", "2a", 0.0704, 0.7201, 0.691], ["H", "2a", 0.1036, 0.107, 0.1544], ["H", "2a", 0.0365, 0.9494, 0.8714], ["H", "2a", 0.1025, 0.8973, 0.407], ["H", "2a", 0.276, 0.1279, 0.5813], ["H", "2a", 0.305, 0.3552, 0.0447], ["H", "2a", 0.2961, 0.6978, 0.0957], ["H", "2a", 0.3716, 0.8348, 0.8045], ["H", "2a", 0.4766, 0.0775, 0.9549], ["O", "2a", 0.1723, 0.976, 0.8009], ["O", "2a", 0.1739, 0.4073, 0.9787], ["O", "2a", 0.2071, 0.4472, 0.4945], ["O", "2a", 0.4658, 0.9092, 0.342], ["O", "2a", 0.4827, 0.7554, 0.8397]], "relaxed_in": "r²SCAN+rVV10", "starting_structure": "a measured one from the Crystallography Open Database"}, "values": {"band_gap_eV": 6.42, "gap_type": "indirect", "valence_top_at": "zone-boundary point k = (0, 0, 0.5)", "conduction_bottom_at": "near k = (0.3, 0, 0)", "least_direct_gap_eV": 6.5, "least_direct_gap_at": "zone-boundary point k = (0, 0, 0.5)", "band_gap_with_spin_orbit_eV": 6.42}, "ground_state": {"method": "r²SCAN+rVV10", "program": "dft", "energy_above_hull_meV_per_atom": 202, "band_gap_eV": 5.06, "magnetic_order": "none"}, "notes_on_the_results": {"notes": ["Spin–orbit coupling doesn't change the gap in r²SCAN on this structure, and so is taken not to change HSE06's.", "The remaining notes are on the crystal's structure and ground state.", "Its volume ends 7% smaller than in the measured structure from which it began. The calculation leaves out thermal and zero-point expansion."]}, "run_times": {"this_property": ["HSE06 single point with band energies (42 atoms, 20 k-points, bands at 8 k-points): 34 s on 16 vCPUs (Intel Xeon).", "r²SCAN single point (42 atoms, 36 k-points): 26 s on 4 vCPUs (Intel Xeon).", "r²SCAN single point (42 atoms, 108 k-points): 16 s on 16 vCPUs (Intel Xeon).", "r²SCAN single point with band energies, 2 runs (42 atoms, 36 k-points): 10 s (bands at 35 k-points) and 30 s (bands at 90 k-points) on 16 vCPUs.", "r²SCAN+SOC single point with band energies (42 atoms, 36 k-points, with a search for the band edges over many further k-points): 2.6 min on 16 vCPUs (Intel Xeon).", "Together these used 68 vCPU-minutes.", "Of these, the runs added for a study of the band edges with spin–orbit coupling (methods run: r²SCAN, r²SCAN+SOC) used 59 vCPU-minutes.", "A calculation may also rest on runs that weren't added for it."]}}